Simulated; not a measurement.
{"formula": "Pd9Au2Sb", "space_group": "P4/mmm", "property": "Mössbauer parameters", "of": {"nucleus": "121Sb"}, "method": {"name": "r²SCAN", "program": "dft", "known_error": "In our tests its isomer shifts missed 16 measured ones by 0.5 mm/s on average, and its quadrupole couplings missed 83 measured ones of various elements, three of them Sb's, by 10% in the median."}, "notes": ["The parameters are for atoms at rest. Velocities are for the γ ray of 37.13 keV. The coupling is eQVzz, for the ground level's tabulated quadrupole moment Q of −543 mb (Stone, IAEA, INDC(NDS)-0833, 2021).", "The isomer shift is against InSb, from the density at the nucleus by a straight line that is fitted to the measured shifts of 16 sites. In our tests that line put InSb itself at +0.47 mm/s, and not at zero. How well it ranks similar crystals hasn't been tested.", "Spin–orbit coupling is left out, which can move the gradients at and beside Au and Sb. In our tests it moved some heavy elements' by next to nothing, and Bi's in Bi₂Se₃ by over half."], "structure": {"cell": {"a": 4.04, "c": 11.568}, "sites": [["Pd", "1a", 0, 0, 0], ["Pd", "2e", 0, 0.5, 0.5], ["Pd", "2g", 0, 0, 0.3328], ["Pd", "4i", 0, 0.5, 0.1652], ["Au", "2h", 0.5, 0.5, 0.335], ["Sb", "1c", 0.5, 0.5, 0]], "relaxed_in": "r²SCAN", "starting_structure": "a calculated one from the Alexandria database"}, "values": {"sites": {"Sb": {"isomer_shift_mm_per_s": 1.12, "quadrupole_coupling_mm_per_s": 1.77, "Vzz_1e21_V_per_m2": -4.04, "asymmetry": 0, "Vzz_axis": "along c"}}}, "ground_state": {"method": "r²SCAN", "program": "dft", "energy_above_hull_meV_per_atom": 18, "magnetic_order": "none"}, "notes_on_the_results": {"notes": ["By Löwdin's projections, Sb's valence shell holds 1.57 s and 3.10 p electrons, of which the p orbital along the axis of Vzz holds 1.06 electrons, and the two across it 1.02 each on average. These counts move charge from anions to cations, so they compare only between sites with like neighbours, and to about 0.03 electron. In our tests an imbalance of under 0.2 electron followed the gradient poorly. In a few test crystals an s electron was worth about −19 mm/s of shift, and a p electron +1."]}, "run_times": {"this_property": ["r²SCAN single point with electric field gradients (12 atoms, 968 k-points): 16 s on 16 vCPUs (AMD EPYC).", "r²SCAN single point with electric field gradients (12 atoms, 432 k-points): 19 s on 4 vCPUs (AMD EPYC).", "r²SCAN single point (12 atoms, 432 k-points): 26 s on 4 vCPUs (AMD EPYC).", "Together these used 7.3 vCPU-minutes."]}}